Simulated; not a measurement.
{"formula": "Cu2Al2TeSe3", "space_group": "C2", "property": "self-trapping of a carrier as a small polaron", "of": {"carrier": "hole"}, "method": {"name": "r²SCAN supercell at one k-point, searched from several distortions in PBEsol, with the carrier's self-interaction avoided by taking its energy from an orbital of the distorted, neutral cell and its forces from a run with a twentieth of it", "program": "VASP 6.6.1, with our DFT code for the permittivities", "known_error": "In 34 cases in oxides and halides, of which only three were free holes, it agreed with measurement on whether a carrier traps itself."}, "notes": ["A starting distortion around a single atom was calculated for Cu, Se and Te, and for no other element.", "Only a few of the crystal's bonds and sites were distorted, so a trap elsewhere isn't ruled out.", "The values leave out spin–orbit coupling.", "The remaining notes are on the crystal's structure and ground state.", "r²SCAN puts Cu's and Ag's filled d levels too high, so such a compound's gap is typically 0.6 to 1.1 eV too narrow, and can close."], "structure": {"cell": {"a": 12.59, "b": 5.707, "c": 5.71, "beta": 116.33}, "sites": [["Cu", "4c", 0.1308, 0, 0.8678], ["Al", "4c", 0.1294, 0.5241, 0.3908], ["Te", "2a", 0, 0.2559, 0], ["Se", "2b", 0, 0.7636, 0.5], ["Se", "4c", 0.25, 0.2647, 0.746]], "relaxed_in": "r²SCAN", "starting_structure": "a calculated one from the Open Quantum Materials Database"}, "values": {"trapping_energy_eV": 0.0}, "ground_state": {"method": "r²SCAN", "program": "our DFT code", "energy_above_hull_meV_per_atom": 16, "magnetic_order": "none"}, "notes_on_the_results": {"notes": ["The supercell has 48 atoms, and its images lie 10.7 Å apart. In that cell, at one mean-value k-point, away from Γ, VASP relaxed seven starting distortions with PBEsol, in which none bound the hole, and then the likeliest of them with r²SCAN. In r²SCAN, at that k-point, the undistorted cell's highest filled orbital is 63% on Cu, 24% on Se and 13% on Te, counting only what lies within spheres about the atoms.", "No self-trapped hole was found. From the likeliest starting structure it spread too far to count as localised in both functionals, even when the forces that it exerts on the atoms were artificially increased. So the trapping energy is given as 0. A large polaron, wider than the cell, isn't ruled out."]}, "run_times": {"this_property": ["Our DFT code, r²SCAN single point (8 atoms, 48 k-points): 7 s on 4 vCPUs (Intel Xeon 6975P-C).", "Our DFT code, r²SCAN DFPT Γ-point phonons, permittivity and Born charges with their ground state (8 atoms, 128 k-points, further k-points of its own for the field's response): 79 s on 16 vCPUs (AMD EPYC)."]}}